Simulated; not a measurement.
{"formula": "Ba4TeS3", "space_group": "Cmmm", "property": "orbital make-up of the electronic states", "method": {"name": "r²SCAN+rVV10, with Löwdin's projections of the states", "program": "our DFT code", "known_error": "In our tests on 61 crystals, our DFT code and VASP agreed within 0.05 eV on a centre and 1 point on a share nine times in ten, but another choice of orbitals often changes a share by 10 to 60% of itself, and typically moves a centre by 0.1 eV, or by 0.3 for an early metal's d and 0.7 for a metal's p."}, "notes": ["Our DFT code projects the states on free atoms' orbitals, made orthogonal by Löwdin's method, and our own script averages over energy, so counts and shares are approximate.", "A shell's centre is the mean energy of the middle 80% of its filled states, over all its element's atoms, and its marks are the means around their 10% and 90% points. Its count includes its share of the bonds, so a formally empty shell has one too.", "Energies are from the valence-band top, and states are counted down to −17 eV. A shell may have gaps between its marks, so its centre is a mean and needn't be a level. Weight in a distant band can pull a mark far out, and the centre too.", "The shares of the highest filled and the lowest empty state are means over any states that are degenerate with them. Those within 0.3 eV can differ, since a flatter band nearby can outweigh that state.", "The rest of the states lies in shells that aren't named, such as most elements' outer s, or in no orbital, as between the atoms. Most metals' empty p shells aren't projected on, so their neighbours' counts and shares take in part of that weight.", "The empty d shell of Ba is projected on for the shares, and not for the counts.", "The d shell of Ba is wide enough to take in part of the neighbours' states, so its weight in the filled states can be too high.", "These states are calculated without spin–orbit coupling, which would split Ba 5p and Te 5p.", "The remaining notes are on the crystal's structure and ground state.", "The gap in r²SCAN+rVV10 is typically 20 to 30% too narrow, by our tests.", "With spin–orbit coupling a gap in r²SCAN+rVV10 is usually too narrow, so it needn't be nearer the real one than the gap without."], "values": {"filled_shells": {"Ba 5p": {"electrons_per_atom": 6.0, "centre_eV": -12.09, "lower_mark_eV": -12.6, "upper_mark_eV": -11.2}, "Te 5s": {"electrons_per_atom": 1.8, "centre_eV": -9.06, "lower_mark_eV": -11.0, "upper_mark_eV": -9.0}, "Te 5p": {"electrons_per_atom": 5.4, "centre_eV": -0.78, "lower_mark_eV": -1.8, "upper_mark_eV": -0.3}, "S 3p": {"electrons_per_atom": 5.5, "centre_eV": -1.14, "lower_mark_eV": -1.8, "upper_mark_eV": -0.6}}, "shares_within_0.3_eV_of_the_valence_band_top_percent": {"Te 5p": 59, "S 3p": 27, "Ba 5d": 10, "the rest": 3}, "shares_within_0.3_eV_of_the_conduction_band_bottom_percent": {"Ba 5d": 95, "S 3p": 1, "Te 5p": 1, "the rest": 3}, "shares_of_the_highest_filled_state_percent": {"Te 5p": 69, "S 3p": 24, "Ba 5d": 4, "the rest": 3}, "shares_of_the_lowest_empty_state_percent": {"Ba 5d": 98, "the rest": 2}}, "structure": {"cell": {"a": 9.276, "b": 13.112, "c": 4.629}, "sites": [["Ba", "4g", 0.2345, 0, 0], ["Ba", "4j", 0, 0.2426, 0.5], ["Te", "2c", 0.5, 0, 0.5], ["S", "2d", 0, 0, 0.5], ["S", "4e", 0.25, 0.25, 0]], "relaxed_in": "r²SCAN+rVV10", "starting_structure": "a calculated one from the Alexandria database"}, "ground_state": {"method": "r²SCAN+rVV10", "program": "our DFT code", "energy_above_hull_meV_per_atom": 41, "magnetic_order": "none"}, "notes_on_the_results": {"notes": ["The highest energy at which Ba 5p holds most of the states is −11.84 eV, and the next band begins 0.95 eV above that."]}, "run_times": {"this_property": ["Our DFT code, r²SCAN+rVV10 single point with density of states, 2 runs (8 atoms, 96 k-points, 768-point k-mesh for the density of states): 24 to 28 s each on 16 vCPUs (AMD EPYC).", "Of these, the runs added for the analysis of the shells (methods run: r²SCAN+rVV10) used 7.5 vCPU-minutes.", "Of these, the runs added for the analysis of the band edges (methods run: r²SCAN+rVV10) used 6.4 vCPU-minutes.", "A calculation may also rest on runs that weren't added for it."]}}